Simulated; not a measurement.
{"formula": "K3ZnNi2F9", "space_group": "P4/mmm", "property": "electric field gradients and quadrupole couplings", "method": {"name": "r²SCAN+U (U = 2.4 eV on Ni)", "program": "our DFT code", "known_error": "In our tests on 74 crystals, none a known magnet or with a U, 83 quadrupole couplings lay typically 10% from the measured ones, but small ones can be far off, and in four salts with nearly degenerate d orbitals Fe's Mössbauer splittings were mostly 1.6 to 3 times too large."}, "notes": ["The gradients are for atoms at rest. Vzz is the tensor's principal value of largest size. A coupling is the size of eQVzz/h, for the isotope's tabulated quadrupole moment Q (Stone, IAEA, INDC(NDS)-0833, 2021). A site's number counts its element's sites in the structure's order.", "The gradient at Ni is less sure than the known error says. In our repeats of gradients over 0.3 × 10²¹ V/m² that passed our other checks, our DFT code's and VASP's sizes differed by over a quarter at 17 of 48 sites of Ni and 12 of 44 of Ir, against 4% of all others.", "The gradients are those of the magnetic state, whose order, uneven filling of the orbitals or slight distortion can give a site a gradient or an asymmetry that the structure's symmetry forbids. Where it makes a site's atoms differ, the largest is given. An NQR line leaves out the hyperfine field of that order, which would split it.", "The remaining notes are on the crystal's structure and ground state.", "In our tests on five chlorides and bromides, the gap in r²SCAN with a U was up to 1.5 eV too narrow. We have tested no fluoride, whose gap may be several eV too narrow.", "r²SCAN+U can choose the wrong magnetic order, or give one to a crystal that really has none."], "structure": {"cell": {"a": 4.024, "c": 12.082}, "sites": [["K", "1a", 0, 0, 0], ["K", "2g", 0, 0, 0.3315], ["Zn", "1d", 0.5, 0.5, 0.5], ["Ni", "2h", 0.5, 0.5, 0.1661], ["F", "1c", 0.5, 0.5, 0], ["F", "2e", 0, 0.5, 0.5], ["F", "2h", 0.5, 0.5, 0.3317], ["F", "4i", 0, 0.5, 0.1661]], "relaxed_in": "r²SCAN+U (U = 2.4 eV on Ni)", "starting_structure": "a calculated one, made by putting other elements into a structure from the Materials Project or the Crystallography Open Database and relaxing it with the learned potential PET-OMat"}, "values": {"sites": {"K1": {"Vzz_1e21_V_per_m2": 0.0}, "K2": {"Vzz_1e21_V_per_m2": 0.011, "asymmetry": 0.0, "isotope": "39K", "quadrupole_coupling_size_MHz": 0.015, "highest_NQR_line_MHz": 0.008}, "Zn": {"Vzz_1e21_V_per_m2": 0.82, "asymmetry": 0.0, "Vzz_axis": "along c (towards a neighbouring F)", "isotope": "67Zn", "quadrupole_coupling_size_MHz": 2.43, "highest_NQR_line_MHz": 0.728}, "Ni": {"Vzz_1e21_V_per_m2": -0.4, "asymmetry": 0.0, "isotope": "61Ni", "quadrupole_coupling_size_MHz": 1.55, "highest_NQR_line_MHz": 0.775}, "F1": {"Vzz_1e21_V_per_m2": 10.8, "asymmetry": 0.0}, "F2": {"Vzz_1e21_V_per_m2": 9.45, "asymmetry": 0.01}, "F3": {"Vzz_1e21_V_per_m2": 9.91, "asymmetry": 0.0}, "F4": {"Vzz_1e21_V_per_m2": 10.7, "asymmetry": 0.0}}}, "ground_state": {"method": "r²SCAN+U", "program": "our DFT code", "energy_above_hull_meV_per_atom": 1, "magnetic_order": "antiferromagnetic"}, "notes_on_the_results": {"notes": ["At K1, Vzz is under 0.005 in size, and is counted as zero."]}, "run_times": {"this_property": ["Our DFT code, r²SCAN+U single point with electric field gradients (30 atoms, 100 k-points, spin-polarised): 35 s on 16 vCPUs (Intel Xeon)."]}}